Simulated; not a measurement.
{"formula": "FeAl2(PO4)3", "space_group": "P1", "property": "effective masses", "method": {"name": "r²SCAN+U without spin–orbit coupling or phonons, as the bare bands' conductivity masses, averaged over each edge's carriers at 300 K", "program": "The DFT code and BoltzTraP2 26.3.1"}, "notes": ["A carrier's mass is the harmonic mean over directions.", "The distance to the next band is the least at one k-point, among the states within 0.1 eV of the edge.", "The moments are held in their order, which a real crystal may have lost at 300 K. Another order, even of nearly the same energy, can halve or double a heavy mass.", "Values are capped at 50 mₑ. A heavier mass is only rough, and the interpolation's noise can make it far too light.", "The calculated cell is nearly 6 copies of a smaller one. That folds the bands, so the next band can be the same one, brought from another wavevector.", "These masses can depend strongly on the U, and with the same U two codes differed by a quarter in one of our tests. Real carriers in such a crystal may hop as small polarons, which are left out.", "The remaining notes are on the crystal's structure and ground state.", "In our tests on oxides, the gap in r²SCAN with a U missed measured ones by 0.5 eV on average, and was about as often too wide as too narrow.", "r²SCAN+U can choose the wrong magnetic order, or give one to a crystal that really has none."], "caution": "Some of these results are doubtful; see the notes after them.", "values": {"electron_mass_mₑ": "over 50", "electron_masses_by_direction_mₑ": {"at 7° from the normal to the bc plane": "over 50", "at 7° from b": "over 50", "along c": "over 50"}, "electron_density_of_states_mass_mₑ": 30, "effective_density_of_conduction_states_at_300_K_per_cm3": 4.2e+21, "distance_to_the_next_conduction_band_of_its_spin_eV": 0.0, "hole_mass_mₑ": 29, "hole_masses_by_direction_mₑ": {"at 5° from [1−10]": 13, "at 15° from [110]": "over 50", "at 6° from c": "over 50"}, "hole_density_of_states_mass_mₑ": 11, "effective_density_of_valence_states_at_300_K_per_cm3": 8.9e+20, "distance_to_the_next_valence_band_of_its_spin_eV": 0.01}, "structure": {"cell": {"a": 5.046, "b": 7.031, "c": 15.166, "alpha": 90.06, "beta": 89.86, "gamma": 90.09}, "sites": [["Fe", "1a", -0.0157, 0.0023, 0.0017], ["Fe", "1a", -0.0118, 1.001, 0.3374], ["Al", "1a", 0.0013, 0.9958, 0.6698], ["Al", "1a", 0.6008, 0.4977, 0.4687], ["Al", "1a", 0.6036, 0.4999, 0.7972], ["Al", "1a", 0.6049, 0.5019, 0.1324], ["P", "1a", 0.1031, 0.7458, 0.5079], ["P", "1a", 0.1057, 0.7471, 0.8332], ["P", "1a", 0.1074, 0.7475, 0.1702], ["P", "1a", 0.4846, 0.2583, 0.2995], ["P", "1a", 0.481, 0.2575, 0.9645], ["P", "1a", 0.5005, 0.2438, 0.632], ["O", "1a", 0.0372, 0.9238, 0.7791], ["O", "1a", 0.0387, 0.9282, 0.1186], ["O", "1a", 0.0387, 0.9237, 0.4537], ["O", "1a", 0.0656, 0.7957, 0.6053], ["O", "1a", 0.0681, 0.7942, 0.9311], ["O", "1a", 0.069, 0.7888, 0.2686], ["O", "1a", 0.1876, 0.2173, 0.3103], ["O", "1a", 0.1833, 0.2188, 0.975], ["O", "1a", 0.2125, 0.1844, 0.6462], ["O", "1a", 0.3902, 0.6867, 0.4919], ["O", "1a", 0.3941, 0.6918, 0.8166], ["O", "1a", 0.3958, 0.6934, 0.153], ["O", "1a", 0.5399, 0.3019, 0.5359], ["O", "1a", 0.5422, 0.3146, 0.2042], ["O", "1a", 0.5398, 0.3133, 0.8692], ["O", "1a", 0.5652, 0.4147, 0.6905], ["O", "1a", 0.5639, 0.4207, 0.025], ["O", "1a", 0.5654, 0.4226, 0.36], ["O", "1a", 0.6303, 0.0741, 0.9873], ["O", "1a", 0.6358, 0.0758, 0.3223], ["O", "1a", 0.6789, 0.075, 0.6538], ["O", "1a", 0.9231, 0.5794, 0.4829], ["O", "1a", 0.9282, 0.5794, 0.8081], ["O", "1a", 0.9299, 0.5814, 0.1425]], "relaxed_in": "r²SCAN+U (U = 2.5 eV on Fe)", "starting_structure": "a calculated one from the Materials Project"}, "ground_state": {"method": "r²SCAN+U", "program": "dft", "energy_above_hull_meV_per_atom": 15, "magnetic_order": "antiferromagnetic"}, "notes_on_the_results": {"notes": ["Electrons: 11000 mₑ at 7° from the normal to the bc plane, 15000 at 7° from b and over 100000 along c, with a harmonic mean of 19000. Their density-of-states mass, with all bands and valleys, is 30.3 mₑ. Two bands of one spin meet at the edge.", "Holes: 12.8 mₑ at 5° from [1−10], 61 at 15° from [110] and 120 at 6° from c, with a harmonic mean of 29.2. Their density-of-states mass, with all bands and valleys, is 10.8 mₑ. At the edge's own wavevector, the next band of its spin lies 0.05 eV lower. Among the states within 0.1 eV of the edge, that vertical distance falls to about 0.01 eV."], "on_the_method": {"known_error": "We have no test on magnets or on bands as narrow as its electrons' and holes', whose masses depend strongly on the functional and the U, and whose real carriers often hop as small polarons."}}, "run_times": {"this_property": ["r²SCAN+U single point with band energies, 7 runs (72 atoms, 48 k-points, spin-polarised): from 1.9 min (bands at 1 k-point) to 11 min (bands at 160 k-points) on 16 vCPUs (AMD EPYC), summing to 55 min.", "BoltzTraP2, band interpolation and Boltzmann transport (72 atoms, 50 bands, 105 irreducible k-points): 4 s on 4 vCPUs (AMD EPYC).", "Together these used 15 vCPU-hours."]}}